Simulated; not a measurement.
{"formula": "Ba2GaSbO", "space_group": "P2_1/m", "property": "lattice thermal conductivity", "of": {"temperature_K": 300}, "method": {"name": "the phonons' Boltzmann equation with three-phonon, four-phonon and isotope scattering, and wave-like tunnelling between branches, on forces from r²SCAN+rVV10", "program": "The DFT code, phono3py 4.13 and FourPhonon 1.3, with our own scripts for the force constants", "known_error": "In our test of r²SCAN near 300 K on 44 crystals that are bonded in three dimensions, it lay typically 13% above single crystals' measured values and 50% above polycrystals', and one in ten was off by a factor of 2."}, "notes": ["The crystal is taken as perfectly ordered, and any mixing of its elements on one kind of site, as in a solid solution, would usually lower the conductivity, and greatly if their masses differ widely.", "The conductivity is a mean over directions, for the perfect lattice as it is at 0 K, whether or not that survives to this temperature.", "The force constants were fitted to the forces in 142 randomly displaced supercells, with Born charges found by perturbation theory with r²SCAN.", "The strongest bonds set the cubic forces' share, which says little of a loosely held atom.", "The carriers' medians are weighted by the heat that each mode carries, and that of the free path needn't be the product of the other two. These medians follow whichever modes still carry the heat, so more scattering can raise them.", "Branches are counted from the lowest at each wavevector.", "The phonons' mesh has 945 wavevectors, and a listed mode's share of the heat is that of all its equivalent wavevectors together. The modes nearest Γ also stand for the longer waves that the mesh misses, so their shares, and those of the lowest frequencies, depend on the mesh.", "Tunnelling between branches is in the conductivity, and is left out of the shares of the heat and of the medians.", "An element's sites are numbered in the order in which the structure lists them.", "Wavevectors q are in the reciprocal axes of the conventional cell.", "The values leave out spin–orbit coupling."], "caution": "The crystal's structure or ground state is in some doubt; see the notes after the results.", "structure": {"cell": {"a": 6.807, "b": 4.539, "c": 9.98, "beta": 104.46}, "sites": [["Ba", "2e", 0.1864, 0.25, 0.4088], ["Ba", "2e", 0.7045, 0.25, 0.9135], ["Ga", "2e", 0.649, 0.25, 0.3235], ["Sb", "2e", 0.1736, 0.25, 0.7881], ["O", "2e", 0.3729, 0.25, 0.2205]], "relaxed_in": "r²SCAN+rVV10", "starting_structure": "a calculated one from the Alexandria database"}, "values": {"conductivity_W_per_m_K": 2.5, "conductivity_by_axis_W_per_m_K": {"a": 2.1, "b": 3.2, "c": 1.9}, "principal_conductivities_W_per_m_K": [1.8, 2.3, 3.2], "isotopically_pure_conductivity_W_per_m_K": 2.5, "conductivity_in_100_nm_grains_W_per_m_K": 1.7, "conductivity_by_axis_within_one_100_nm_grain_W_per_m_K": {"a": 1.5, "b": 2.4, "c": 1.3}, "frequency_below_which_heat_is_carried_in_100_nm_grains_cm-1": {"50%": 48, "90%": 102}, "percent_of_heat_by_the_lowest_three_branches_in_100_nm_grains": 56, "lattice_thermal_diffusivity_mm2_per_s": 1.9, "isochoric_heat_capacity_MJ_per_m3_K": 1.31, "heat_carriers": {"median_free_path_nm": 27, "median_speed_km_per_s": 1.8, "median_lifetime_ps": 13, "percent_of_heat_capacity_that_carries_half_the_heat": 1.6}, "frequency_below_which_heat_is_carried_cm-1": {"50%": 38, "90%": 94}, "percent_of_heat_by_frequency_cm-1": {"0 to 20": 23, "20 to 40": 30, "40 to 60": 22, "60 to 80": 11, "80 to 100": 8, "100 to 120": 3, "120 to 140": 0, "over 140": 5}, "percent_of_heat_by_branch": {"1": 25, "2": 22, "3": 20, "4": 6, "5": 3, "6": 3, "7 to 30": 21}, "modes_that_carry_the_most_heat": [{"branch": 3, "at": "q = (0, 1/15, 0)", "equivalent_wavevectors": 2, "frequency_cm-1": 18, "speed_km_per_s": 3.6, "lifetime_ps": 74, "percent_of_heat": 2.1}, {"branch": 1, "at": "q = (0, 1/15, 0)", "equivalent_wavevectors": 2, "frequency_cm-1": 9, "speed_km_per_s": 2.0, "lifetime_ps": 240, "percent_of_heat": 2.0}, {"branch": 3, "at": "q = (1/9, 0, 0)", "equivalent_wavevectors": 2, "frequency_cm-1": 19, "speed_km_per_s": 3.4, "lifetime_ps": 61, "percent_of_heat": 1.8}, {"branch": 2, "at": "q = (0, 1/15, 1/7)", "equivalent_wavevectors": 4, "frequency_cm-1": 13, "speed_km_per_s": 1.9, "lifetime_ps": 120, "percent_of_heat": 1.6}, {"branch": 3, "at": "q = (1/9, 1/15, 0)", "equivalent_wavevectors": 4, "frequency_cm-1": 27, "speed_km_per_s": 3.6, "lifetime_ps": 31, "percent_of_heat": 1.6}, {"branch": 3, "at": "q = (0, 0, 1/7)", "equivalent_wavevectors": 2, "frequency_cm-1": 17, "speed_km_per_s": 3.5, "lifetime_ps": 59, "percent_of_heat": 1.5}, {"branch": 3, "at": "q = (1/9, 1/15, −1/7)", "equivalent_wavevectors": 4, "frequency_cm-1": 27, "speed_km_per_s": 3.4, "lifetime_ps": 29, "percent_of_heat": 1.3}, {"branch": 1, "at": "q = (1/9, 1/15, 0)", "equivalent_wavevectors": 4, "frequency_cm-1": 14, "speed_km_per_s": 2.2, "lifetime_ps": 61, "percent_of_heat": 1.2}], "heat_capacity_weighted_anharmonic_linewidth_percent_of_frequency": 1.5, "cubic_forces_at_classical_thermal_displacements_percent_of_harmonic": 21, "four_phonon_percent_of_heat_carrying_phonons_scattering": 8, "tunnelling_percent_of_conductivity": 3}, "ground_state": {"method": "r²SCAN+rVV10", "program": "dft", "energy_above_hull_meV_per_atom": 60, "magnetic_order": "none"}, "notes_on_the_results": {"notes": ["The direction of the lowest principal value lies 25° from c.", "The conductivity would be 25% higher without four-phonon scattering, and 2% lower in the relaxation-time approximation. The rise without four-phonon scattering is more than those collisions' share suggests, partly since it rests on modes with little other scattering, which are sampled coarsely.", "Our own correction for the longest sound waves, which phono3py's mesh samples poorly, gives 10% of the conductivity.", "The grains' walls are taken to scatter every phonon. The conductivity in grains includes 0.08 W/(m K) of tunnelling, which was calculated again with the walls' scattering added to the modes' widths. The values by axis within one grain include tunnelling.", "Tunnelling isn't calculated again for the mean values without four-phonon scattering and with one isotope of each element, but is held at 0.08 W/(m K).", "By the fitted force constants, the lowest optical mode at Γ is 43 cm⁻¹, moving the atoms mostly along a, with 58% of its kinetic energy on Ba (35% on Ba1 and 23% on Ba2) and 27% on Sb; and the lowest mode of the waves that double the cell, at q = (0, 0, 1/2), is 22 cm⁻¹, moving the atoms mostly along a, with 55% of its kinetic energy on Ba (43% on Ba1 and 11% on Ba2), 25% on Sb and 16% on Ga. Under 40 cm⁻¹ the fit can be off by tens of cm⁻¹, and can hide a weak instability. A mode can be low because its atoms are heavy, so these shares needn't show which atom is held most loosely.", "A separate calculation of its harmonic spectrum, by frozen waves, found no imaginary mode at its own wavevectors.", "The remaining notes are on the crystal's structure and ground state.", "In r²SCAN+rVV10, a gap as narrow as this crystal's is often half the real one, or less."]}, "run_times": {"this_property": ["Drawing of randomly displaced supercells: 1 s on 4 vCPUs (Intel Xeon).", "r²SCAN+rVV10 single point, 146 runs: from 12 s (30 atoms, 24 k-points) to 77 s (50 atoms, 40 k-points) on 16 vCPUs, summing to 63 min.", "r²SCAN DFPT permittivity and Born charges with their ground state (10 atoms, 120 k-points, further k-points of its own for the field's response): 89 s on 16 vCPUs (AMD EPYC).", "phono3py and FourPhonon, phonon Boltzmann transport with three-phonon scattering and randomly sampled four-phonon processes, after a fit of force constants to given forces (10 atoms, 945 three-phonon q-points): 6.9 min on 16 vCPUs (AMD EPYC).", "Together these used 19 vCPU-hours."]}}